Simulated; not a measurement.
{"formula": "Sc3CoPd", "space_group": "Fmmm", "property": "orbital make-up of the electronic states", "method": {"name": "r²SCAN, with Löwdin's projections of the states", "program": "our DFT code", "known_error": "In our tests on 61 crystals, our DFT code and VASP agreed within 0.05 eV on a centre and 1 point on a share nine times in ten, but another choice of orbitals often changes a share by 10 to 60% of itself, and typically moves a centre by 0.1 eV, or by 0.3 for an early metal's d and 0.7 for a metal's p."}, "notes": ["Our DFT code projects the states on free atoms' orbitals, made orthogonal by Löwdin's method, and our own script averages over energy, so counts and shares are approximate.", "A shell's centre is the mean energy of the middle 80% of its filled states, over all its element's atoms, and its marks are the means around their 10% and 90% points. Its count includes its share of the bonds, so a formally empty shell has one too.", "Energies are from the Fermi level, and states are counted down to −12 eV, or −17 for Sc 3d. A shell may have gaps between its marks, so its centre is a mean and needn't be a level. Weight in a distant band can pull a mark far out, and the centre too.", "Densities of states are of both spins, and are converged to about 5%, except beside narrow peaks and in dips. Those at the Fermi level are averaged over about 0.1 eV, so beside a steep edge they take in its tail.", "The rest of the states lies in shells that aren't named, such as most elements' outer s, or in no orbital, as between the atoms. Most metals' empty p shells aren't projected on, so their neighbours' counts and shares take in part of that weight.", "The d shell of Sc is wide enough to take in part of the neighbours' states, so its weight in the filled states and at the Fermi level can be too high.", "The remaining notes are on the crystal's structure and ground state.", "r²SCAN puts the magnetic metals Cr, Fe and Co too low in energy beside many of their compounds, so one that has been made can seem unstable, most of all where that element is among its competing phases."], "values": {"filled_shells": {"Sc 3d": {"electrons_per_atom": 1.9, "centre_eV": -1.8, "lower_mark_eV": -3.7, "upper_mark_eV": -0.3}, "Co 3d": {"electrons_per_atom": 8.0, "centre_eV": -1.9, "lower_mark_eV": -2.6, "upper_mark_eV": -1.1}, "Pd 4d": {"electrons_per_atom": 9.3, "centre_eV": -3.59, "lower_mark_eV": -4.4, "upper_mark_eV": -2.5}}, "states_at_the_fermi_level_per_eV_per_atom": 0.45, "mean_states_per_eV_per_atom_in_ranges_from_the_fermi_level": {"−1.5 to 0 eV": 0.71, "−0.3 to 0 eV": 0.58, "0 to 0.3 eV": 0.69, "0 to 1.5 eV": 1.18}, "shares_at_the_fermi_level_percent": {"Sc 3d": 66, "Co 3d": 8, "Pd 4d": 4, "the rest": 23}, "states_at_the_fermi_level_per_eV_per_atom_of_its_element": {"Sc 3d": 0.5, "Co 3d": 0.18, "Pd 4d": 0.09}}, "structure": {"cell": {"a": 5.706, "b": 9.226, "c": 14.011}, "sites": [["Sc", "8i", 0, 0, 0.1884], ["Sc", "16m", 0, 0.1859, 0.3905], ["Co", "8f", 0.25, 0.25, 0.25], ["Pd", "8g", 0.2302, 0, 0]], "relaxed_in": "r²SCAN", "starting_structure": "a calculated one from the Alexandria database"}, "ground_state": {"method": "r²SCAN", "program": "our DFT code", "energy_above_hull_meV_per_atom": 95, "magnetic_order": "none"}, "notes_on_the_results": {"notes": ["Within 1.5 eV of the Fermi level the density of states, per eV and atom and averaged over about 0.1 eV, is highest (1.63) at +1.35 eV. Within 1.5 eV of the Fermi level it is lowest (0.44) at −0.05 eV."]}, "run_times": {"this_property": ["Our DFT code, r²SCAN single point with density of states (10 atoms, 8×8×8 k-mesh, 14×14×14 k-mesh for the density of states): 42 s on 16 vCPUs (AMD EPYC)."]}}